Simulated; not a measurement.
{"formula": "ScS", "space_group": "P6_3/mmc", "property": "surface energy and work function", "of": {"face": "(1 0 -1 1)", "termination": "half a plane of S, with S at 0.25 Å and Sc at 0.86 Å beneath it as cut"}, "method": {"name": "r²SCAN on a slab", "program": "dft", "known_error": "In our r²SCAN tests, work functions were 0.2 eV too low on average and up to 0.7 (37 faces of 16 crystals), and five elements' mean surface energies within 21% of measurement; compounds' are untested."}, "notes": ["The surface stress is rough: in our test on one face of a metal, it went from 0.8 to 1.9 N/m with the mesh and the thickness.", "The cut leaves half of one plane on each side, and a face that ends in a whole plane can have very different values.", "The cut breaks 23.7 Sc–Sc (3.57 to 3.64 Å) and 19.4 Sc–S (2.55 to 2.67 Å) bonds per nm², for the two new faces together.", "The slab is bare and stoichiometric. A learned potential (PET-OMat) chose its cut and starting positions, from which r²SCAN relaxed it. A reconstruction may have been missed, and no other thickness was tried."], "values": {"surface_energy_J_per_m2": 1.06, "work_function_eV": 3.73, "tensile_surface_stress_averaged_over_directions_N_per_m": 1.2, "outer_atoms_move_out_from_slab_middle_A": {"S": 0.04}}, "structure": {"cell": {"a": 3.641, "c": 12.365}, "sites": [["Sc", "4f", "1/3", "2/3", 0.6165], ["S", "2a", 0, 0, 0], ["S", "2c", "1/3", "2/3", 0.25]], "relaxed_in": "r²SCAN", "starting_structure": "a calculated one from the Open Quantum Materials Database", "slab": {"atoms": 64, "thickness_A": 12.2, "surface_cell": {"a": 7.28, "b": 12.89, "gamma": 81.9}}}, "ground_state": {"method": "r²SCAN", "program": "dft", "energy_above_hull_meV_per_atom": 0, "magnetic_order": "none"}, "notes_on_the_results": {"notes": ["Another cut of this face gives 1.06 J/m², as the mean of its two sides."]}, "run_times": {"this_property": ["The learned potential PET-OMat, first guess at the structure, which DFT may not use (8 atoms): 13 s on 4 vCPUs (AMD EPYC).", "The learned potential PET-OMat, screening and relaxations of candidate slabs, 3 runs (at most 112 atoms): from 19 s (1 face) to 2.9 min (13 faces) on 16 vCPUs (AMD EPYC), summing to 4.2 min.", "r²SCAN relaxation in a fixed cell, 4 runs (cell with vacuum): from 11 s (16 atoms, 60 k-points, 4 steps) to 76 s (64 atoms, 15 k-points, 5 steps) on 16 vCPUs (AMD EPYC), summing to 3.1 min.", "r²SCAN single point, 6 runs: from 17 s (16 atoms, 135 k-points, cell with vacuum) to 2.0 min (64 atoms, 40 k-points, cell with vacuum) on 16 vCPUs, summing to 5.7 min.", "r²SCAN single point, 2 runs (8 atoms): 48 s (1,575 k-points) and 84 s (1,650 k-points) on 4 vCPUs (AMD EPYC).", "Together these used 3.6 vCPU-hours.", "These runs were for 4 cuts of its faces together."]}}